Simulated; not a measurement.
{"formula": "Nb6VPd", "space_group": "I4/mmm", "property": "magnetic ground state among collinear orders", "method": {"name": "r²SCAN", "program": "dft", "known_error": "On metals of V to Ni other than oxides and halides in our tests, it told rightly whether a magnet has a net moment or is an antiferromagnet in 82 of 96, made strong magnets' net moments 14% too large on average, and gave moments to 13 of 22 that have no magnetic order. Its competing phases and elements may have used any of our builds. Put on one zero, their energies agreed within 0.13 meV per atom in nine of ten, but about one magnetic run in fifty ended in another state."}, "notes": ["The moments are spins alone, and a site's is that within a sphere whose radius is about 0.4 of its atom's shortest bond.", "Plain r²SCAN's moments in the antiferromagnetic metals that we tested were about right where the measured ones are large, but 1 to 2 μB too high where those are about 2 μB or less. Plain r²SCAN also gives moments, small or large, to many metals that have no magnetic order."], "caution": "Some of these results are doubtful; see the notes after them.", "structure": {"cell": {"a": 4.624, "c": 12.833}, "sites": [["Nb", "4e", 0, 0, 0.2447], ["Nb", "8g", 0, 0.5, 0.124], ["V", "2a", 0, 0, 0], ["Pd", "2b", 0, 0, 0.5]], "relaxed_in": "r²SCAN", "starting_structure": "a calculated one from the Alexandria database"}, "values": {"magnetic_order": "antiferromagnetic", "kind_of_order_is_decided_in_this_method": true, "net_moment_μB_per_formula_unit": 0.0, "site_moments_μB": {"V": [1.03, -1.03]}, "list_of_orders": [{"order": "the ground state's order (spins opposed in all of the V–V pairs at 4.61 Å)", "energy_meV_per_magnetic_atom": -12.0}, {"order": "parallel spins (0.5 μB on V)", "energy_meV_per_magnetic_atom": 0}, {"order": "spins opposed in half of the V–V pairs at 4.61 Å (0.6 μB on V)", "energy_meV_per_magnetic_atom": 0.8}, {"order": "no moments", "energy_meV_per_magnetic_atom": 2.8}]}, "ground_state": {"method": "r²SCAN", "program": "dft", "energy_above_hull_meV_per_atom": 76}, "notes_on_the_results": {"notes": ["By their coarse meshes of k-points, the list's energies can be several meV off.", "Spins are opposed in all of the V–V pairs at 4.62 Å and in none at 6.54 Å. The spins form alternating (110) layers, 3.3 Å apart.", "This is the lowest state found from five collinear starts. The list's distances and energies, per V, are from rougher runs with fewer k-points, on the structure relaxed from parallel spins. With the two compared states relaxed and with the full k-points, this state lies 16.6 meV per V below parallel spins."]}}